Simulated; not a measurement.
{"formula": "Y2NiB10", "space_group": "Pbam", "property": "plasma frequency and Fermi velocity", "method": {"name": "r²SCAN", "program": "The DFT code and BoltzTraP2 26.3.1", "known_error": "In our tests on 28 metals, its plasma frequencies missed the measured ones by 13% in the median and were mostly too high, most of all in the magnets Fe and FeSn, at 1.7 and 2.6 times the measured."}, "notes": ["BoltzTraP2 interpolated the bands from 972 irreducible k-points. The sums over the Fermi surface are at 300 K, without spin–orbit coupling. The plasma frequency is Drude's, unscreened. All electrons are taken to have one mean free path λ, which isn't calculated. Correlations that make electrons heavier are left out."], "structure": {"cell": {"a": 5.536, "b": 11.062, "c": 4.139}, "sites": [["Y", "4g", 0.1855, 0.3626, 0], ["Ni", "2b", 0, 0, 0.5], ["B", "4h", 0.0279, 0.186, 0.5], ["B", "4h", 0.1268, 0.5408, 0.5], ["B", "4h", 0.1604, 0.6985, 0.5], ["B", "8i", 0.2, 0.1142, 0.1988]], "relaxed_in": "r²SCAN", "starting_structure": "a calculated one from the Materials Project"}, "values": {"plasma_frequency_eV": 3.15, "rms_fermi_velocity_1e5_m_per_s": 4.8, "resistivity_times_mean_free_path_1e-16_ohm_m2": 26.1, "lowest_plasma_frequency_eV": 2.69, "highest_plasma_frequency_eV": 3.41, "resistivity_times_mean_free_path_along_best_axis_1e-16_ohm_m2": 21.9, "resistivity_times_mean_free_path_along_worst_axis_1e-16_ohm_m2": 33.5}, "ground_state": {"method": "r²SCAN", "program": "dft", "energy_above_hull_meV_per_atom": 0, "magnetic_order": "none"}, "notes_on_the_results": {"notes": ["The plasma frequency is 3.41 eV along c, 3.31 along a and 2.69 along b, with a root mean square of 3.15. On their own k-mesh, these sums have 0.16 states per eV and atom at the Fermi level.", "The resistivity times λ is 21.9 × 10⁻¹⁶ Ω m² along c, 25.4 along a and 33.5 along b, with a harmonic mean of 26.1."]}, "run_times": {"this_property": ["r²SCAN single point with band energies, 7 runs (26 atoms, 180 k-points): from 11 s (bands at 64 k-points) to 44 s (bands at 320 k-points) on 16 vCPUs (AMD EPYC), summing to 3.0 min.", "BoltzTraP2, band interpolation and Boltzmann transport, 4 runs (26 atoms, 5 bands): from 4 s (64 irreducible k-points) to 10 s (972 irreducible k-points) on 4 vCPUs (AMD EPYC), summing to 22 s.", "Together these used 49 vCPU-minutes."]}}